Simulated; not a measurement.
{"material": "amorphous SiO₂/largely crystalline HfO₂ with an oxide layer of 50% La and 50% Lu", "family": "dipole layers between amorphous silica and largely crystalline hafnia", "design": {"dopant": "La", "codopant": "Lu", "share": 50}, "added_cations_1e14_per_cm2": {"La": 3.63, "Lu": 3.63}, "method": "Learned potentials made this structure. NEP89 quenched the two films, and PET-MAD relaxed them, and then, with every mass set to 25 u, melted the middle of the stack at 5000 K, held it at 3200 K for 4.5 ps, cooled it to 1400 K in 9 ps and then to 100 K, and relaxed it. r²SCAN at 500 eV (PAW, Γ point, dipole correction) then relaxed it for up to 12 steps, towards 0.12 eV/Å. Atoms tagged 0 stayed where the potentials put them, and those tagged 2 moved as one body. The undoped stacks' and crystalline oxides' values were calculated beforehand in the DFT code, with the same PAW files. A threshold shift is the vacuum step of a blank, which is the same stack with a layer of HfO₂, less this stack's.", "check_against_measurements": "This method missed its check: for six elements, differences between mean shifts were 0.32 V off, where 0.25 was allowed and predicting no change gives 0.44. That supports a large change's direction, and not its size. The other quantities are unchecked. No measured shift was compared for Lu.", "limits": "There is no silicon channel, gate metal or fixed charge, and the layer was put at the interface by hand. The potentials have no explicit long-range electrostatics. PET-MAD's energies favour large dipoles more than r²SCAN's do, so it probably exaggerates differences between layers. The slab's free faces can set its gap. The melt's height is fixed by an assumed volume for each oxide, which the added thickness mostly repeats.", "note": "This is one small glass. Its step scatters from glass to glass by 0.6 to 1.2 V, depending on the layer, so only the mean of many is a prediction. A state's shares are as the DFT code divides it among the atoms, and another division would give other shares.", "zero_of_the_shifts": "The blank only adds HfO₂ to HfO₂, which should shift nothing, yet its vacuum step lies 0.26 ± 0.05 V from that of the stack with no layer, for an unknown cause. So the zero of these shifts is unsure by about that much, and those from the blank were mostly more negative than the measured ones.", "threshold_shift_of_all_cells_V": {"mean": -0.413, "standard_error": 0.068, "cells": 128, "mean_from_the_stack_with_no_layer": -0.148}, "r2SCAN": {"vacuum_step_hafnia_less_silica_eV": -0.72, "slab_gap_eV": 4.478, "highest_filled_state_shares": {"O": 0.86, "Si": 0.01, "Hf": 0.02, "La": 0.0, "Lu": 0.1}, "lowest_empty_state_shares": {"O": 0.44, "Si": 0.0, "Hf": 0.54, "La": 0.01, "Lu": 0.01}, "threshold_shift_V": 0.266, "largest_force_left_eV_per_angstrom": 0.09, "dopants": {"La": {"effective_coordination_number": 5.4, "oxygen_bond_angstrom": 2.426, "share_of_its_oxygens_on_Si": 0.68, "share_of_its_oxygens_on_Hf": 0.5}, "Lu": {"effective_coordination_number": 5.61, "oxygen_bond_angstrom": 2.229, "share_of_its_oxygens_on_Si": 0.5, "share_of_its_oxygens_on_Hf": 0.6}}, "Si_O_Si_bridges": 38, "oxygens_on_one_Si": 20, "O_O_bonds": 0}, "structure_from_the_learned_potentials": {"cell_angstrom": [10.5, 10.5, 30.0], "elements": "O O Si Si Si O O O Si O O Si O O Si O Si O Si Si O O O O O Si O Si O O O O Si O Si Si O O Si O O O O Si O O O O O O Si O O Si O O O O O O Si O Si O Si Si O O O Si Si O O O O O O O Hf O O Hf O Hf O Hf Hf O Hf O Hf Hf O O Hf O O O Hf O O O O O O Hf O O Hf O O Hf O O Hf O Hf O Hf O Hf Hf Hf O Hf O Hf O O O Hf O O O O O O O O O Hf O O Hf La Lu O O O O La Lu Lu La O O O La O O O O Lu O", "tags": "11100011100110011011101000011110000000100010011110101111001111101011100022111121112122111221121122212221122111211111211112212211121212112211111211111111111111111111", "positions_angstrom": [[4.038, 8.627, 10.301], [9.902, 0.714, 10.847], [0.673, 6.23, 11.301], [5.177, 0.056, 7.154], [10.236, 8.836, 7.54], [8.065, 0.122, 8.854], [6.16, 9.155, 16.69], [3.643, 0.613, 10.547], [5.992, 9.924, 18.1], [1.141, 4.42, 7.934], [4.697, 5.555, 5.974], [1.293, 3.184, 12.011], [7.664, 5.395, 17.384], [2.021, 5.082, 5.569], [1.091, 3.98, 6.368], [1.621, 7.129, 12.208], [7.07, 9.032, 12.006], [6.965, 6.523, 7.117], [9.134, 10.101, 9.965], [4.578, 4.072, 9.469], [1.041, 6.306, 9.701], [5.476, 10.496, 8.717], [8.003, 6.704, 9.534], [4.266, 1.364, 6.755], [8.49, 2.088, 7.125], [3.159, 6.142, 6.1], [2.283, 10.496, 5.784], [4.809, 9.991, 10.107], [9.598, 6.56, 11.557], [10.33, 2.603, 12.512], [5.391, 3.754, 10.798], [9.384, 10.019, 6.744], [2.674, 8.983, 6.298], [4.204, 9.258, 6.875], [2.622, 1.268, 6.768], [8.585, 3.684, 6.781], [8.774, 4.814, 7.961], [2.877, 6.382, 7.687], [2.834, 1.707, 9.647], [6.706, 0.15, 6.548], [2.934, 7.616, 5.416], [1.292, 8.655, 7.129], [2.327, 3.033, 13.256], [8.154, 0.487, 7.275], [1.854, 2.555, 6.189], [8.41, 9.285, 11.141], [3.245, 4.954, 9.745], [7.463, 10.421, 18.607], [3.934, 2.675, 8.988], [9.471, 7.399, 7.348], [6.202, 4.144, 12.158], [7.084, 4.106, 6.19], [7.547, 4.943, 11.641], [1.676, 8.402, 15.416], [6.979, 9.519, 13.542], [9.187, 0.613, 13.622], [10.009, 3.853, 5.935], [5.543, 4.683, 8.337], [3.81, 0.055, 13.467], [3.06, 7.737, 14.858], [8.035, 6.404, 11.136], [7.753, 6.297, 15.031], [10.225, 0.94, 12.439], [2.164, 1.002, 8.327], [6.752, 5.48, 15.992], [2.068, 5.464, 8.75], [1.257, 0.484, 12.69], [5.936, 10.064, 11.338], [6.711, 2.745, 12.843], [8.352, 6.4, 7.98], [6.032, 5.204, 6.864], [10.206, 9.215, 9.121], [9.457, 3.277, 22.94], [1.951, 10.138, 22.321], [2.19, 1.735, 20.827], [9.299, 1.043, 16.504], [10.072, 4.278, 15.641], [2.516, 5.015, 20.732], [3.394, 8.538, 22.769], [2.102, 0.308, 18.857], [7.687, 4.445, 20.812], [8.86, 8.793, 19.144], [10.036, 8.621, 24.584], [5.974, 3.712, 21.622], [1.982, 1.543, 24.246], [3.163, 1.501, 22.583], [2.51, 1.297, 14.392], [5.141, 5.696, 21.706], [5.626, 2.41, 16.545], [4.211, 3.32, 22.736], [8.768, 1.358, 22.735], [0.835, 0.063, 20.546], [1.967, 3.357, 18.859], [6.892, 4.694, 23.48], [6.023, 10.334, 21.69], [1.542, 2.001, 16.2], [9.848, 6.971, 22.698], [7.294, 7.684, 24.511], [6.019, 6.558, 23.559], [4.317, 2.043, 14.987], [9.962, 10.113, 22.444], [1.586, 3.493, 22.446], [2.063, 8.589, 24.4], [6.925, 1.861, 21.866], [6.955, 7.428, 11.839], [0.708, 6.864, 24.159], [1.805, 6.753, 22.461], [5.452, 8.858, 19.224], [6.177, 7.23, 20.455], [3.02, 8.177, 20.841], [1.974, 4.968, 24.469], [3.612, 1.701, 19.17], [9.82, 3.181, 18.815], [10.128, 1.692, 21.062], [8.662, 1.609, 18.267], [8.006, 6.964, 19.475], [8.801, 5.181, 22.701], [5.202, 6.141, 19.036], [0.779, 3.426, 20.522], [4.956, 0.674, 17.868], [1.56, 6.924, 20.336], [3.105, 5.114, 22.76], [0.594, 3.326, 24.14], [7.574, 9.104, 20.854], [8.464, 8.481, 23.106], [9.978, 1.361, 24.428], [0.986, 3.899, 16.997], [10.22, 5.149, 20.776], [5.214, 6.013, 16.068], [7.461, 10.274, 23.104], [3.705, 4.792, 18.961], [9.998, 5.152, 24.481], [1.57, 10.032, 15.079], [5.478, 8.329, 22.322], [7.497, 6.815, 22.104], [0.191, 8.477, 20.101], [4.024, 6.704, 23.821], [4.389, 10.462, 23.007], [4.182, 3.177, 17.703], [9.981, 0.103, 18.967], [8.722, 5.052, 19.064], [4.626, 0.845, 20.655], [4.671, 3.41, 20.126], [0.77, 10.211, 24.034], [8.626, 2.839, 14.515], [0.86, 0.086, 17.114], [6.618, 3.887, 15.558], [5.213, 4.984, 13.092], [1.805, 2.473, 10.63], [1.839, 8.592, 17.039], [4.078, 7.67, 17.286], [5.721, 0.935, 13.53], [7.98, 9.809, 15.5], [3.414, 5.389, 14.309], [2.449, 4.97, 16.39], [7.059, 2.63, 17.994], [10.377, 5.598, 18.017], [2.663, 9.09, 12.122], [6.844, 1.132, 15.365], [0.996, 4.719, 11.77], [0.366, 7.598, 14.986], [9.041, 8.561, 17.142], [9.538, 6.493, 16.168], [2.558, 6.488, 18.692]]}, "structure_after_r2SCAN": {"cell_angstrom": [10.5, 10.5, 30.0], "elements": "O O Si Si Si O O O Si O O Si O O Si O Si O Si Si O O O O O Si O Si O O O O Si O Si Si O O Si O O O O Si O O O O O O Si O O Si O O O O O O Si O Si O Si Si O O O Si Si O O O O O O O Hf O O Hf O Hf O Hf Hf O Hf O Hf Hf O O Hf O O O Hf O O O O O O Hf O O Hf O O Hf O O Hf O Hf O Hf O Hf Hf Hf O Hf O Hf O O O Hf O O O O O O O O O Hf O O Hf La Lu O O O O La Lu Lu La O O O La O O O O Lu O", "tags": "11100011100110011011101000011110000000100010011110101111001111101011100022111121112122111221121122212221122111211111211112212211121212112211111211111111111111111111", "positions_angstrom": [[4.072, 8.631, 10.317], [9.886, 0.748, 10.792], [0.694, 6.222, 11.251], [5.177, 0.056, 7.154], [10.236, 8.836, 7.54], [8.065, 0.122, 8.854], [6.311, 9.222, 16.532], [3.679, 0.634, 10.524], [6.19, 10.039, 17.912], [1.141, 4.42, 7.934], [4.697, 5.555, 5.974], [1.279, 3.19, 11.894], [7.818, 5.545, 17.054], [2.021, 5.082, 5.569], [1.091, 3.98, 6.368], [1.796, 6.92, 12.178], [7.104, 9.013, 11.96], [6.965, 6.523, 7.117], [9.138, 10.107, 9.947], [4.58, 4.064, 9.456], [1.053, 6.361, 9.656], [5.476, 10.496, 8.717], [8.035, 6.743, 9.519], [4.266, 1.364, 6.755], [8.49, 2.088, 7.125], [3.159, 6.142, 6.1], [2.283, 10.496, 5.784], [4.828, 10.001, 10.108], [9.654, 6.671, 11.545], [10.376, 2.559, 12.492], [5.44, 3.712, 10.74], [9.384, 10.019, 6.744], [2.674, 8.983, 6.298], [4.204, 9.258, 6.875], [2.622, 1.268, 6.768], [8.585, 3.684, 6.781], [8.774, 4.814, 7.961], [2.877, 6.382, 7.687], [2.854, 1.704, 9.621], [6.706, 0.15, 6.548], [2.934, 7.616, 5.416], [1.292, 8.655, 7.129], [2.393, 3.134, 13.069], [8.154, 0.487, 7.275], [1.854, 2.555, 6.189], [8.457, 9.261, 11.121], [3.244, 4.948, 9.755], [7.67, 10.527, 18.379], [3.928, 2.687, 8.945], [9.471, 7.399, 7.348], [6.312, 4.128, 12.053], [7.084, 4.106, 6.19], [7.653, 4.937, 11.538], [1.797, 8.508, 15.202], [7.02, 9.509, 13.482], [9.296, 0.507, 13.551], [10.009, 3.853, 5.935], [5.543, 4.683, 8.337], [3.902, 0.101, 13.295], [3.169, 7.884, 14.568], [8.096, 6.432, 11.113], [7.882, 6.447, 14.716], [10.293, 0.904, 12.365], [2.164, 1.002, 8.327], [6.883, 5.624, 15.676], [2.068, 5.464, 8.75], [1.345, 0.513, 12.52], [6.003, 10.076, 11.283], [6.85, 2.732, 12.704], [8.352, 6.4, 7.98], [6.032, 5.204, 6.864], [10.206, 9.215, 9.121], [9.697, 3.337, 22.614], [2.192, 10.198, 21.995], [2.381, 1.819, 20.52], [9.461, 1.158, 16.318], [10.205, 4.38, 15.367], [2.748, 5.095, 20.416], [3.634, 8.598, 22.443], [2.325, 0.399, 18.55], [7.902, 4.504, 20.468], [9.092, 8.844, 18.878], [10.276, 8.682, 24.258], [6.213, 3.757, 21.312], [2.222, 1.603, 23.92], [3.403, 1.562, 22.257], [2.661, 1.407, 14.201], [5.381, 5.757, 21.389], [5.828, 2.534, 16.3], [4.451, 3.38, 22.41], [9.009, 1.419, 22.409], [1.069, 0.124, 20.237], [2.184, 3.468, 18.552], [7.133, 4.754, 23.154], [6.253, 10.395, 21.358], [1.67, 2.1, 15.947], [10.088, 7.032, 22.372], [7.535, 7.745, 24.185], [6.259, 6.618, 23.233], [4.472, 2.102, 14.787], [10.202, 10.173, 22.118], [1.827, 3.554, 22.12], [2.303, 8.65, 24.074], [7.172, 1.91, 21.503], [6.974, 7.416, 11.796], [0.949, 6.924, 23.833], [2.046, 6.814, 22.135], [5.667, 9.044, 19.104], [6.41, 7.298, 20.166], [3.24, 8.242, 20.519], [2.215, 5.029, 24.143], [3.812, 1.821, 18.894], [10.073, 3.289, 18.49], [10.311, 1.76, 20.702], [8.869, 1.709, 18.092], [8.216, 7.023, 19.173], [9.042, 5.242, 22.374], [5.405, 6.288, 18.724], [0.988, 3.508, 20.209], [5.192, 0.812, 17.654], [1.775, 6.985, 20.019], [3.346, 5.174, 22.434], [0.834, 3.386, 23.814], [7.863, 9.156, 20.578], [8.705, 8.541, 22.78], [10.218, 1.421, 24.102], [1.135, 4.013, 16.727], [10.435, 5.221, 20.468], [5.352, 6.156, 15.798], [7.702, 10.335, 22.778], [3.938, 4.899, 18.67], [10.238, 5.212, 24.155], [1.732, 10.134, 14.867], [5.719, 8.39, 21.996], [7.738, 6.873, 21.788], [0.424, 8.538, 19.804], [4.264, 6.765, 23.495], [4.63, 10.522, 22.681], [4.38, 3.299, 17.418], [10.196, 0.152, 18.692], [8.875, 5.115, 18.707], [4.811, 0.995, 20.418], [4.909, 3.511, 19.816], [1.01, 10.271, 23.708], [8.756, 2.876, 14.396], [1.015, 0.196, 16.87], [6.759, 4.016, 15.292], [5.346, 5.0, 12.972], [1.777, 2.471, 10.53], [1.966, 8.656, 16.81], [4.266, 7.801, 17.005], [5.828, 0.941, 13.38], [8.172, 9.886, 15.311], [3.438, 5.519, 13.956], [2.565, 5.051, 16.015], [7.334, 2.803, 17.712], [10.536, 5.718, 17.705], [2.679, 9.052, 12.116], [6.999, 1.203, 15.198], [0.804, 4.656, 11.573], [0.484, 7.762, 14.692], [9.224, 8.635, 16.872], [9.677, 6.58, 15.855], [2.753, 6.541, 18.361]]}, "run_times": ["melt and quench of 2 cells with the learned potential PET-MAD, 64 runs (164 atoms): 2,017 to 5,329 s each on 4 vCPUs (AMD EPYC, Intel Xeon).", "r²SCAN relaxation, 128 runs (164 atoms): 129 to 757 s each on 16 vCPUs (AMD EPYC, Intel Xeon).", "HSE06 single point, 4 runs (164 atoms): 446 to 732 s each on 16 vCPUs (AMD EPYC, Intel Xeon)."]}